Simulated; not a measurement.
{"formula": "Sr3Au3Sn2", "space_group": "Cmcm", "property": "Mössbauer parameters", "of": {"nucleus": "197Au"}, "method": {"name": "r²SCAN", "program": "dft", "known_error": "Those of linear gold(I) were 11 to 38% too small, and those of square-planar gold(III) up to 1.9 mm/s off, most of all where the measured one is near zero."}, "notes": ["Spin–orbit coupling is left out, which can move the gradients at and beside Au and Sn. In our tests it moved some heavy elements' by next to nothing, and Bi's in Bi₂Se₃ by over half.", "The line was fitted to shifts from −1.47 to +2.45 mm/s, so one outside that range may be further off."], "values": {"sites": {"Au1": {"isomer_shift_mm_per_s": null, "quadrupole_splitting_mm_per_s": -2.81, "Vzz_1e21_V_per_m2": -24.7, "asymmetry": 0.68, "Vzz_axis": "along c"}, "Au2": {"isomer_shift_mm_per_s": null, "quadrupole_splitting_mm_per_s": 1.96, "Vzz_1e21_V_per_m2": 18.4, "asymmetry": 0.17, "Vzz_axis": "at 84° to its shortest bond (to Sn)"}}}, "structure": {"cell": {"a": 4.777, "b": 11.58, "c": 16.03}, "sites": [["Sr", "4c", 0, 0.1112, 0.25], ["Sr", "8f", 0, 0.4104, 0.1018], ["Au", "4c", 0, 0.8177, 0.25], ["Au", "8f", 0, 0.1108, 0.042], ["Sn", "8f", 0, 0.2944, 0.5983]], "relaxed_in": "r²SCAN", "starting_structure": "a calculated one from the Alexandria database"}, "ground_state": {"method": "r²SCAN", "program": "dft", "energy_above_hull_meV_per_atom": 83, "magnetic_order": "none"}, "notes_on_the_results": {"notes": ["The parameters are for atoms at rest. Velocities are for the γ ray of 77.3 keV. The splitting has the sign of eQVzz, for the ground level's tabulated quadrupole moment Q of +547 mb (Stone, IAEA, INDC(NDS)-0833, 2021). A site's number counts its element's sites in the structure's order.", "At Au1 the isomer shift comes out as +4.92 mm/s.", "At Au2 the isomer shift comes out as +3.83 mm/s.", "By Löwdin's projections in the DFT code, Au1's d orbitals hold 9.67 electrons, and dxy + dx²−y² − (dxz + dyz)/2 − dz² is +0.06, with z along the axis of Vzz; Au2's d orbitals hold 9.65 electrons, and dxy + dx²−y² − (dxz + dyz)/2 − dz² is −0.01, with z along the axis of Vzz. These counts move charge from anions to cations, so they compare only between sites with like neighbours, and to about 0.03 electron. A positive imbalance makes Vzz more positive, but uneven p orbitals, which aren't counted, often outweigh it.", "The isomer shift is against a source in Pt, from the density at the nucleus by a straight line that is fitted to the measured shifts of 12 sites. It misses those by nearly a fifth of their range, so the shift isn't given as a value."]}, "run_times": {"this_property": ["r²SCAN single point with electric field gradients (16 atoms, 480 k-points): 5.3 min on 4 vCPUs (Intel Xeon).", "r²SCAN single point with electric field gradients on a coarser k-mesh as a check (16 atoms, 288 k-points): 3.6 min on 4 vCPUs (Intel Xeon).", "r²SCAN single point (16 atoms, 288 k-points): 35 s on 16 vCPUs (Intel Xeon).", "Together these used 45 vCPU-minutes."]}}